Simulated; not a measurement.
{"formula": "La3LuSe6", "space_group": "Pnnm", "property": "an insulator's quasiparticle gap, as photoemission measures it", "method": {"name": "G₀W₀, starting from the crystal as relaxed in r²SCAN+rVV10", "program": "dft", "settings": {"start": "PBE"}, "as_run": ["G₀W₀ from PBE, by the DFT code, on the structure that r²SCAN+rVV10 relaxed in the DFT code, with the screening's full dependence on frequency and without spin–orbit coupling or phonons. G₀W₀'s gap includes the effect of the self-energy's off-diagonal terms."], "by_quantity": ["band gap, least direct gap: G₀W₀ from PBE"], "in_general": "One step of many-body perturbation theory corrects a starting functional's band edges for screened exchange and correlation. Excitons, phonons and spin–orbit coupling, which usually lower absorption edges, are left out. Started from r²SCAN it averaged 0.1 eV above 24 simple solids' measured gaps, and started from HSE06 0.3, scattering by 0.2. Those tests extrapolated the basis, where this calculation takes the DFT code's correction for it, and their errors needn't hold where compact d or f levels form a band edge. None of these tests had the self-energy's off-diagonal terms. The DFT code calculates the quasiparticle levels. Our own scripts extrapolate them in k-points, apply the DFT code's correction for the incomplete basis and the effect of its off-diagonal terms, interpolate the corrections onto the crystal's denser bands, and for heavy atoms may estimate spin–orbit coupling from its effect in r²SCAN.", "caveats": ["One step of GW depends on its start. From PBE it usually leaves gaps too narrow, most with shallow filled d levels, or where it more than doubles PBE's gap."]}, "caution": "Some of these results are doubtful; see the notes after them.", "structure": {"cell": {"a": 14.684, "b": 17.66, "c": 4.166}, "sites": [["La", "4g", 0.2483, 0.1003, 0], ["La", "4g", 0.3191, 0.8492, 0], ["La", "4g", 0.4512, 0.2817, 0], ["Lu", "2a", 0, 0, 0], ["Lu", "2c", 0, 0.5, 0], ["Se", "4g", 0.1039, 0.2458, 0], ["Se", "4g", 0.1248, 0.89, 0], ["Se", "4g", 0.1865, 0.71, 0], ["Se", "4g", 0.187, 0.4772, 0], ["Se", "4g", 0.4091, 0.5774, 0], ["Se", "4g", 0.4767, 0.1046, 0]], "relaxed_in": "r²SCAN+rVV10", "starting_structure": "a measured one from the Crystallography Open Database"}, "values": {"band_gap_by_G₀W₀_from_PBE_in_eV": 1.28, "least_direct_gap_by_G₀W₀_from_PBE_in_eV": 1.28, "excess_of_the_least_direct_gap_over_the_band_gap_by_G₀W₀_from_PBE_in_eV": 0}, "notes_on_the_results": {"notes": ["G₀W₀ from PBE, by the DFT code, on the structure that r²SCAN+rVV10 relaxed in the DFT code, with the screening's full dependence on frequency and without spin–orbit coupling or phonons. G₀W₀'s gap includes the effect of the self-energy's off-diagonal terms.", "Band gap by G₀W₀: 1.28 eV, direct, at Γ.", "In PBE, G₀W₀'s two edge states lie 0.40 eV apart. With bare exact exchange in place of PBE's exchange and correlation they would lie 6.3 eV apart, so screening and the bands' mixing together take back 5.0 eV. The quasiparticles' weights Z are 0.76 at the top and 0.78 at the bottom.", "Convergence: 6 k-points, with the screening and the empty bands cut off at 100 eV, give an unconverged 1.01 eV between the two states that form the edges once the basis is corrected, but before the bands mix. Extrapolating the mesh, from 4 and 6 points, changes that by +0.03 eV. The DFT code's own correction for the incomplete basis, taken from two further runs on that finer mesh, one without it and one with it and with the program's own choice of bands and screening cutoff, changes it by +0.23 eV. The self-energy's off-diagonal terms, which let the bands mix, are from one more run on that mesh, with more bands, and change the gap by +0.02 eV. The numerical error is about ±0.25 eV, mostly from the basis. That error's share from the basis isn't measured for this crystal, but is taken as 40% of the correction, and at least 0.25 eV. That of the mixing is taken as 1% of the gap.", "PBE can mix the empty f levels of La with the d levels, which the off-diagonal terms can undo. The weights Z, the gaps between the same states and any remark on the bands' order are for the states before they mix. The compact f levels of La and Lu converge very slowly with the basis in GW, so where they form a band edge, the gap rests on the DFT code's correction for that basis, and may be off by a few tenths of an eV. But its accuracy isn't established for Lu, where the error may be larger. Spin–orbit coupling narrows r²SCAN's gap by 0.07 eV.", "The self-energy's off-diagonal terms, which G₀W₀ usually leaves out, are included here. They change its band gap by +0.02 eV, and that figure may be off by an amount that isn't measured for this crystal."], "on_the_method": {"caveats": ["PBE can mix the empty f levels of La with the d levels, which the off-diagonal terms can undo. The weights Z, the gaps between the same states and any remark on the bands' order are for the states before they mix. The compact f levels of La and Lu converge very slowly with the basis in GW, so where they form a band edge, the gap rests on the DFT code's correction for that basis, and may be off by a few tenths of an eV. But its accuracy isn't established for Lu, where the error may be larger.", "The self-energy's off-diagonal terms, which G₀W₀ usually leaves out, are included here. They change its band gap by +0.02 eV, and that figure may be off by an amount that isn't measured for this crystal.", "The numerical error is about ±0.25 eV, mostly from the basis. That error's share from the basis isn't measured for this crystal, but is taken as 40% of the correction, and at least 0.25 eV. That of the mixing is taken as 1% of the gap."], "uncertainty_of_the_calculation": {"band gap": "0.25 eV"}}}, "run_times": {"this_calculation": ["G₀W₀@PBE quasiparticle energies with their ground state, 2 runs (40 atoms, 2,761 bands, 100 eV screening cutoff): 21 min (4 k-points) and 40 min (6 k-points) on 60 vCPUs (AMD EPYC).", "G₀W₀@PBE quasiparticle energies without the basis correction, with their ground state (40 atoms, 6 k-points, 2,761 bands, 100 eV screening cutoff): 4.9 min on 16 vCPUs (Intel Xeon).", "G₀W₀@PBE quasiparticle energies with the basis correction, with their ground state (40 atoms, 6 k-points, 1,801 bands, 100 eV screening cutoff): 4.2 min on 16 vCPUs (Intel Xeon).", "G₀W₀@PBE quasiparticle energies with the basis correction and off-diagonal terms, with their ground state (40 atoms, 6 k-points, 2,110 bands, 100 eV screening cutoff): 17 min on 16 vCPUs (Intel Xeon).", "r²SCAN+rVV10 single point with band energies (40 atoms, 24 k-points, bands at 3 k-points): 23 s on 16 vCPUs (AMD EPYC).", "r²SCAN single point (40 atoms, 8 k-points): 35 s on 4 vCPUs (AMD EPYC).", "r²SCAN single point (40 atoms, 40 k-points): 27 s on 16 vCPUs (AMD EPYC).", "r²SCAN single point with band energies, 2 runs (40 atoms, 24 k-points): 25 s (bands at 5 k-points) and 65 s (bands at 68 k-points) on 16 vCPUs (AMD EPYC).", "r²SCAN+SOC single point with band energies (40 atoms, 20 k-points, with a search for the band edges over many further k-points): 3.0 min on 16 vCPUs (AMD EPYC).", "Together these used 69 vCPU-hours."]}}